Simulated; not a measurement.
{"film": "amorphous Ga–Zn oxide (Ga:Zn = 2:1)", "defect": "one H in an oxygen vacancy", "series": "Single H atoms in oxygen vacancies in amorphous Ga–Zn oxide (Ga:Zn = 2:1), from site to site", "method": "Plane-wave PAW DFT in our DFT code, at the one k-point (¼, ¼, ¼) and at the film's own fixed lattice. r²SCAN found the structures, with the middle of a smooth cutoff at 330 eV in the searches and then at 540 eV. HSE06, DD-PBE0 and HISS are single points at those structures, at 510 eV. DD-PBE0 has 1/ε∞ = 0.313 of exact exchange, by the film's calculated ε∞, and HISS is a double range-separated hybrid. An even number of electrons was relaxed without spin, and then tested for a lower magnetic state in r²SCAN, but in the hybrids only at saddles with a narrow gap. \"HSE06, relaxed\" is no single point, but has each structure converged again in HSE06. At each charge DFT relaxed starting structures about the site, and for a full shell that stayed there a learned potential proposed more. The lowest form at the site was taken, which needn't be the lowest in the cell. Where hops were searched, it then settled, step by step, into any lower minimum that it reaches with its electrons kept, either over less than 0.2 eV or, if that minimum is no hop away, by a way no higher than its lowest hop. Values are for the settled form unless they say otherwise. Only forms with the H on metal were searched, and a hydroxyl beside trapped electrons may lie lower. Further electrons count as the defect's if a metal within 4.2 Å of the H has a good share of them, so their trap may be a new bond beside it. Some starts at −1 moved metals or an O by 1 to 3 Å to make room for one, and how fast such a form arises is unknown. The learned potential followed up only the first round of those starts, and only where that gave a new or lower form. A formation energy has the Fermi level at the conduction edge, counts O from ½O₂ and H from ½H₂ at rest, and has Kumagai and Oba's correction for a charge's images. A level (q/q′) is the Fermi level at which those charges tie. Levels are counted from the same method's conduction edge in the perfect cell, with its atoms at rest, so a negative one is in the gap and a positive one in the band. That edge is at Γ, from a 2×2×2 mesh. Electrons that spread over more than a quarter of the atoms are the band's, and give no value. Atoms' shares and charges, lengths and harmonic wavenumbers are r²SCAN's. A free energy adds the ideal gas and three modes for each atom that comes or goes, and no other change in the film's vibrations or edges. To see whether the glass itself had relaxed, each full shell's form was undone, with any missing O put back in the best of up to 25 holes. A form one hop away wasn't, and may include such a gain. It's the end of one of the lowest few hops, and others may end lower. In, Ga and Zn count as bonded to O within 2.65, 2.35 and 2.5 Å, and to H within 2.45, 2.2 and 2.25. A bond to O is broken or made if it passes that by 0.15 Å on both sides. Coordinates are in Å from the O, the vacant site, the H or the middle of two H.", "film's_making": "The film is modelled by 8 cubic, periodic and stoichiometric cells of 168 atoms, with no surface and no hydrogen of their own. A learned potential cooled each from a melt, at 10 K/ps from 1,900 to 700 K, at no pressure. r²SCAN relaxed the cells to zero pressure, though a cube keeps a shear stress of about 1 GPa, and aged them: it put a vacancy (neutral, and +2) or a proton at each O, or a hydride beside each metal atom, relaxed, undid that and relaxed again, and kept any form that was over 0.04 eV lower with no O–O or metal–metal bond. A wider search can still find lower ones. A sputtered or ALD film isn't made so, and its structure may differ.", "known_errors": "At 34 sites r²SCAN's search was repeated with twice the effort and another seed. Of their 60 forms, 49 kept their energy within 0.05 eV. Seven came out lower, by up to 0.4 eV (about 30% of r²SCAN's gap), and four higher, by up to 0.75. Forms in five compositions were relaxed again in cells eight times as large, in r²SCAN at the lower cutoff and with no new search. Some bare vacancies then gave their electrons to the band, and fell by 0.4 to 1.5 eV (30% of r²SCAN's gap or more), so the small cell can hold forms that a film wouldn't. They were all three neutral ones whose filled level lay within 0.3 eV of the conduction edge, three of 13 from there to 0.7, and seven of nine at +1 within 0.6, but none of 13 deeper forms. With electrons kept at the defect, 39 levels moved by 0.05 eV (root mean square; 4% of that gap), and 81 formation energies by 0.06, but 20 others, in which more than five atoms move over 0.5 Å, by 0.18 (15%). At the same structures, 16 r²SCAN levels differed in VASP by 0.04 eV, and 40 formation energies by 0.07 (root mean squares; 3 and 5% of the gap). From each method's conduction edge, 29 levels lay on average 0.57 eV higher in r²SCAN than in the RPA with G₀W₀'s edge, and 0.40 higher in HSE06 (19 and 14% of G₀W₀'s gap). DD-PBE0's and HISS's differed from the RPA's by 2 and 5% of it (root mean squares), though their gaps are 17% wider. Those tests were made before starts that rearrange the film were added at −1. With about twice the starts, that form's energy then stayed within 0.05 eV at 11 of 16 sites, fell at two, by up to 0.7 eV (about half of r²SCAN's gap), and rose at three, by up to 0.5. In cells eight times as large, 20 forms with two electrons trapped beside one H were relaxed again too. Five of the nine whose filled level lay over r²SCAN's conduction edge or within 0.3 eV of it gave them to the band, but none of 11 deeper ones. With their electrons kept, their levels moved by 0.05 eV (root mean square; 3% of r²SCAN's gap). ", "lab_check": "We found no measured thermodynamic level or formation energy of this defect in an amorphous film, so those and their trends with composition are unchecked. In crystalline ZnO, r²SCAN makes H on an O site a shallow donor, as is observed. Five of hydrogen's harmonic wavenumbers in crystalline ZnO and In₂O₃ were 5.3% from measured ones in r²SCAN (root mean square, with the stretches' anharmonicity taken out), which just misses our bar of 5%. This defect's two were 8% low and 5% high. HSE06's gap of amorphous InGaZnO₄ is 21% under measured ones, and DD-PBE0's and HISS's are 8 to 9% over.", "cell": {"atoms": "Ga48 Zn24 O96", "side_Å": 12.83, "film's_density_g/cm³": 5.08}, "site": "cell 1, site 96 (Ga2Zn), an O that was chosen at random, apart from its cell's others", "that_O_in_the_perfect_film": {"its_metals_(and_how_many_O_each_has)": "Ga at 1.85 Å (4 O), Ga at 1.87 Å (4 O), Zn at 1.98 Å (4 O)", "Bader_charge_e": -1.31, "electron's_potential_energy_over_the_mean_at_O_eV": -0.1, "atoms_within_3.5_Å_xyz": "O 0.00 0.00 0.00; Ga -0.77 -0.36 1.64; Ga -0.78 -0.64 -1.57; Zn 0.09 1.98 0.08; O -2.47 -0.79 1.05; O -0.61 1.36 2.41; O 0.84 -0.81 -2.59; O 2.71 0.94 -0.87; O 0.42 2.35 -1.86; O -1.61 0.75 -2.49; O 1.98 0.32 2.34; Ga 2.48 -0.73 -1.69; O -0.23 -1.96 2.43; Ga 2.76 1.29 0.95; O -1.83 -2.14 -1.52; O -1.52 3.04 -0.21; O 2.67 -2.18 -0.52"}, "cell's_gap_eV": {"r²SCAN": 2.09, "HSE06": 3.31, "DD-PBE0": 4.66, "HISS": 4.27, "HSE06, relaxed": 3.34}, "calculated_static_permittivity_in_the_correction": 10.4, "charges": [{"charge": "+1", "starting_structures": "28", "hydrogen_is": "H on metal", "hydrogen": [{"nearest_O_Å": 2.624, "its_metals": "Ga at 1.58 Å (3 O)", "Bader_charge_e": -0.42}], "from_the_chosen_site_Å": 0.28, "film's_change": {"furthest_move": "O by 1.01 Å", "move_over_0.5_Å": "5 O and 1 Ga", "bonds_broken": "3 Zn–O", "bonds_made": "2 Ga–O and 2 Zn–O"}, "atoms_within_3.5_Å_xyz": "H 0.00 0.00 0.00; Ga -0.54 -0.51 -1.40; Zn -0.01 2.27 0.59; O -2.33 -0.59 1.06; O 1.08 -0.80 -2.40; Ga -1.23 -0.22 2.47; O -0.37 1.47 2.40; O -1.11 0.90 -2.50; O -1.67 -1.97 -1.46; O 0.52 2.73 -1.19; O 2.80 1.06 -0.69; Ga 2.72 -0.61 -1.53; O -0.26 -1.78 2.68; Ga -2.55 -2.20 0.19; O 2.25 0.53 2.46; O -1.82 2.96 -0.12", "H's_wavenumbers_cm⁻¹": [1784, 748, 574], "formation_energy_eV": {"r²SCAN": 4.16, "HSE06": 4.32, "DD-PBE0": 4.93, "HISS": 4.98, "HSE06, relaxed": 4.34}, "of_which_the_images'_correction_in_r²SCAN_eV": 0.13, "a_lower_form_one_hop_away": {"hop": "from H on metal to a hydroxyl", "barrier_in_r²SCAN_eV": 1.52, "formation_energy_eV": {"r²SCAN": 4.01, "HSE06": 4.05, "DD-PBE0": 4.62, "HISS": 4.59, "HSE06, relaxed": 4.08}}, "to_add_for_a_free_energy_eV": {"note": "Those two gases can't be in equilibrium together. In H₂, water sets a far lower potential for O, which wasn't calculated."}}, {"charge": "0", "starting_structures": "12, of which 3 gave electrons to the conduction band", "hydrogen_is": "H on metal", "hydrogen": [{"nearest_O_Å": 2.511, "its_metals": "Ga at 1.67 Å (3 O), Zn at 1.79 Å (3 O)", "Bader_charge_e": -0.46}], "trapped_electrons": {"of_the_highest_filled_level": "Ga with 3 O has 32% (and gains 0.54 e)"}, "from_the_chosen_site_Å": 0.6, "film's_change": {"furthest_move": "O by 1.25 Å", "move_over_0.5_Å": "2 O", "bonds_broken": "1 Zn–O", "bonds_made": "1 Ga–O and 2 Zn–O"}, "trapped_electrons'_Kohn–Sham_level_eV": {"r²SCAN": -0.2, "HSE06": -0.75, "DD-PBE0": -1.89, "HISS": -1.3, "HSE06, relaxed": -0.81}, "formation_energy_eV": {"r²SCAN": 5.03, "HSE06": 4.97, "DD-PBE0": 5.05, "HISS": 5.31, "HSE06, relaxed": 4.97}}, {"charge": "−1", "starting_structures": "109, of which 22 gave electrons to the conduction band, 6 trapped their charge elsewhere in the film and 7 went to another place or bonding", "hydrogen_is": "H on metal", "hydrogen": [{"nearest_O_Å": 2.556, "its_metals": "Ga at 1.70 Å (3 O), Ga at 1.77 Å (3 O)", "Bader_charge_e": -0.47}], "trapped_electrons": {"of_the_highest_filled_level": "Zn with 2 O has 24% (and gains 0.61 e), Ga with 3 O has 21% (and gains 0.64 e)", "closest_of_those_metals": "Zn–Ga at 2.28 Å, against 3.03 in the perfect film"}, "from_the_chosen_site_Å": 0.34, "film's_change": {"furthest_move": "O by 3.52 Å", "move_over_0.5_Å": "4 O and 2 Zn", "bonds_broken": "2 Ga–O and 4 Zn–O", "bonds_made": "3 Ga–O and 3 Zn–O"}, "atoms_within_3.5_Å_xyz": "H 0.00 0.00 0.00; Ga -0.69 -0.33 -1.51; Ga -0.76 0.06 1.60; O -2.41 -0.23 0.82; O 0.89 -0.63 -2.49; O -0.22 -1.57 2.33; O -1.07 1.23 -2.42; O 2.51 1.29 -0.84; O -1.84 -1.73 -1.52; O -0.60 1.68 2.43; Ga 2.54 -0.39 -1.62; O 1.94 0.69 2.26; O 2.65 -1.86 -0.47; Ga -2.74 -1.94 0.14; Ga 2.72 1.76 0.94", "H's_wavenumbers_cm⁻¹": [1506, 1077, 636], "trapped_electrons'_Kohn–Sham_level_eV": {"r²SCAN": -1.14, "HSE06": -1.91, "DD-PBE0": -3.1, "HISS": -2.56, "HSE06, relaxed": -1.91}, "formation_energy_eV": {"r²SCAN": 4.46, "HSE06": 4.08, "DD-PBE0": 3.66, "HISS": 4.12, "HSE06, relaxed": 4.05}, "of_which_the_images'_correction_in_r²SCAN_eV": 0.12, "to_add_for_a_free_energy_eV": {"note": "Those two gases can't be in equilibrium together. In H₂, water sets a far lower potential for O, which wasn't calculated."}}], "level_(+1/−1)_from_the_conduction_edge_eV": {"r²SCAN": 0.15, "HSE06": -0.12, "DD-PBE0": -0.63, "HISS": -0.43, "HSE06, relaxed": -0.15}, "that_level_with_the_lower_forms_one_hop_away_eV": {"r²SCAN": 0.22, "HSE06": 0.01, "DD-PBE0": -0.48, "HISS": -0.23, "HSE06, relaxed": -0.02}, "stable_charge_at_the_conduction_edge,_before_any_hop": {"r²SCAN": "+1", "HSE06": "−1", "DD-PBE0": "−1", "HISS": "−1", "HSE06, relaxed": "−1"}, "those_methods_agree_on_it": false, "formation_energy_of_this_site's_vacancy_with_no_H,_before_any_settling_elsewhere,_by_charge_eV": {"+2": {"r²SCAN": 5.04, "HSE06": 5.42, "DD-PBE0": 6.61, "HISS": 6.52, "HSE06, relaxed": 5.47}, "0": {"r²SCAN": 4.05, "HSE06": 3.89, "DD-PBE0": 3.98, "HISS": 4.24, "HSE06, relaxed": 3.89}}, "energy_of_filling_it_from_H₂,_for_each_H,_with_electrons_at_the_conduction_edge_eV": {"from charge 0 to +1": {"r²SCAN": 0.11, "HSE06": 0.42, "DD-PBE0": 0.94, "HISS": 0.75, "HSE06, relaxed": 0.45}, "from charge +2 to +1": {"r²SCAN": -0.88, "HSE06": -1.1, "DD-PBE0": -1.68, "HISS": -1.53, "HSE06, relaxed": -1.13}}, "notes": ["At charge 0, in r²SCAN, the highest filled level lies over the conduction edge or within 0.6 eV of it, so in a larger cell the band may take its electrons.", "At charge −1, a start in which the vacancy or its H went to another place or bonding lay 0.3 eV lower in the search.", "At charge −1, the film doesn't go back once the defect is undone, but in r²SCAN stays 1.36 eV over where it began.", "In HSE06, the other charge is the stable one after that hop."], "note_on_the_runs": "A run of rough relaxations has up to four, with the time of all and the steps of the longest.", "run_times": ["rough r²SCAN relaxations of a search, in our DFT code, 79 runs (168 atoms): 113 to 4,120 s each on 4 vCPUs (AMD EPYC, AMD EPYC 9755, Intel Xeon).", "relaxations with a learned potential, and not DFT, 2 runs (168 atoms): 7 s each on one shared H100.", "r²SCAN relaxation and single point, in our DFT code, 4 runs (168 atoms): 229 to 905 s each on 8 vCPUs (AMD EPYC, AMD EPYC 9755, Intel Xeon).", "single points in HSE06, DD-PBE0, HISS, with the search for lower states, in our DFT code, 3 runs (168 atoms): 37 to 121 s each on one H100.", "HSE06 relaxation and single point, in our DFT code, 3 runs (168 atoms): 21 to 56 s each on one H100.", "rough r²SCAN relaxations of a search, in our DFT code (168 atoms): 197 s on 8 vCPUs (AMD EPYC 9755).", "rough r²SCAN relaxations of a search, in our DFT code (168 atoms): 16 s on one H100.", "r²SCAN relaxation and single point, in our DFT code (168 atoms): 12 s on one H100.", "single points in HSE06, DD-PBE0, HISS, with the search for lower states, in our DFT code (168 atoms): 1,941 s on 16 vCPUs (AMD EPYC 9755).", "HSE06 relaxation and single point, in our DFT code (168 atoms): 755 s on 16 vCPUs (AMD EPYC 9755).", "r²SCAN force constants by finite differences, in our DFT code, 3 runs (168 atoms): 338 to 387 s each on 8 vCPUs (AMD EPYC 9755, Intel Xeon).", "the molecule O₂ in each method, in our DFT code (2 atoms): 43 s on one H200.", "the molecule H₂ in each method, in our DFT code (2 atoms): 56 s on one H200.", "rough r²SCAN relaxations of a search, in our DFT code (168 atoms): 7 s on one H200.", "r²SCAN relaxation and single point, in our DFT code (168 atoms): 11 s on one H200.", "single points in HSE06, DD-PBE0, HISS, with the search for lower states, in our DFT code (168 atoms): 36 s on one H200.", "HSE06 relaxation and single point, in our DFT code (168 atoms): 18 s on one H200.", "single points in r²SCAN, HSE06, DD-PBE0, HISS, with the search for lower states, in our DFT code (168 atoms): 130 s on one H200.", "single points in HSE06, with the search for lower states, in our DFT code (168 atoms): 34 s on one H200."]}